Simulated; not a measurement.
{"formula": "Rb2NiSb2", "space_group": "Cmcm", "property": "relaxed structure and formation energy", "method": {"name": "r²SCAN+rVV10", "program": "dft"}, "notes": ["A learned potential took the relaxation's first steps, and DFT finished it. No distortion of lower symmetry was looked for, except any that an order of spins or orbitals brings, so the crystal may be unstable against one.", "The values with spin–orbit coupling rest on a further run, with no atom moved. All the others leave it out.", "The hull is built from a list of measured and predicted phases of these elements, in the same method. Most of those were relaxed by a learned potential and then loosely by DFT, which in a few left the potential's cell as it was.", "In our tests the cohesive energies of 22 transition metals missed by 0.4 eV per atom on average, and a compound carries its elements' errors in proportion.", "A label such as Rb1 counts that element's sites, in the structure's order.", "The formation energy is relative to bcc Rb, ferromagnetic fcc Ni and rhombohedral Sb.", "Our list of phases has no other structure of this formula, so none was compared.", "Without spin–orbit coupling, a narrow gap in r²SCAN+rVV10 of a compound of Sb, Te, Hg or Tl can be too wide as well as too narrow."], "caution": "Some of these results are doubtful; see the notes after them.", "values": {"formation_energy_eV_per_atom": -0.422, "energy_above_hull_meV_per_atom": 33, "cohesive_energy_eV_per_atom": 2.85, "band_gap_eV": 0.37, "gap_is_direct": true, "least_direct_gap_eV": 0.37, "density_g_per_cm3": 4.73, "volume_Å3_per_atom": 33.19, "magnetic_order": "none", "formation_energy_with_spin_orbit_eV_per_atom": -0.423, "band_gap_with_spin_orbit_eV": 0.38, "least_direct_gap_with_spin_orbit_eV": 0.38, "dimensions_of_bonding": 3, "is_polar": false, "nearest_neighbours_Å": {"Ni–Sb": 2.52, "Rb–Ni": 3.25, "Rb–Sb": 3.69}, "neighbours": {"Rb1": "2 Ni at 3.25 Å (58° apart), 6 Sb (2 at 3.69 and 4 at 3.76 Å) and 4 Rb (2 at 3.89 and 2 at 4.18 Å) [2 more Sb at 4.44 Å]", "Rb2": "8 Sb (2 at 3.71, 4 at 3.91 and 2 at 4.41 Å), 6 Rb (2 at 3.89, 2 at 4.18 and 2 at 4.45 Å) and 4 Ni at 4.30 Å", "Ni": "4 Sb at 2.52 Å, 2 Ni at 3.17 Å and 2 Rb at 3.25 Å", "Sb": "2 Ni at 2.52 Å (78° apart), 1 Sb at 2.79 Å and 8 Rb (6 at 3.69 to 3.91 and 2 at 4.41 to 4.44 Å) [2 more Sb at 4.19 Å]"}, "lowest_mixture_of_other_formulas": [{"formula": "RbSb", "space_group": "P2_1/c", "share_of_atoms": 0.8, "formation_energy_eV_per_atom": -0.569, "structure_is_from": "the Materials Project"}, {"formula": "Ni", "share_of_atoms": 0.2}], "energy_above_that_mixture_meV_per_atom": 33}, "structure": {"cell": {"a": 7.352, "b": 14.24, "c": 6.341}, "sites": [["Rb", "4c", 0, 0.1994, 0.25], ["Rb", "4c", 0, 0.6095, 0.25], ["Ni", "4a", 0, 0, 0], ["Sb", "8g", 0.1901, 0.9036, 0.25]], "relaxed_in": "r²SCAN+rVV10", "before_relaxation": {"source": "a calculated one from the Open Quantum Materials Database", "space_group": "Cmcm", "cell": {"a": 7.441, "b": 14.761, "c": 6.374}, "sites": [["Rb", "4c", 0, 0.2011, 0.25], ["Rb", "4c", 0, 0.6007, 0.25], ["Ni", "4a", 0, 0, 0], ["Sb", "8g", 0.1898, 0.9046, 0.25]]}}, "notes_on_the_results": {"notes": ["With a gap as narrow as this crystal's, r²SCAN+rVV10 can put the wrong valley lowest, as it does in Ge.", "No moments survive from a start with parallel spins.", "The band gap is direct, at a point near k = (0.49, 0, 0). The valence bands are as high at Γ, to within 0.01 eV. Here k is in the reciprocal axes of the conventional cell.", "Spin–orbit coupling changes the gap by at most a third, and on average narrows the direct gaps by under a third of the least one, so the bands are taken not to be inverted by it."], "on_the_method": {"known_error": "On compounds with a large volume per atom in our tests, it missed measured formation enthalpies by 0.06 eV per atom and volumes by 1.7% on average. Its competing phases and elements may have used any of our builds. Put on one zero, their energies agreed within 0.13 meV per atom in nine of ten, but about one magnetic run in fifty ended in another state."}}, "run_times": {"relaxation_and_ground_state": ["The learned potential PET-OMat, first guess at the structure, which DFT may not use (10 atoms): 8 s on 4 vCPUs (Intel Xeon).", "r²SCAN+rVV10 single point, 6 runs (10 atoms): from 10 s (32 k-points, light settings) to 24 s (128 k-points) on 4 vCPUs (Intel Xeon), summing to 1.7 min.", "r²SCAN+rVV10 relaxation (10 atoms, 48 k-points, 5 steps): 10 s on 16 vCPUs (Intel Xeon).", "r²SCAN+rVV10 single point with band energies, 2 runs (10 atoms, 96 k-points): 12 s (bands at 29 k-points) and 18 s (bands at 85 k-points) on 16 vCPUs (Intel Xeon).", "r²SCAN+rVV10 single point with band energies, 3 runs (10 atoms, 96 k-points): from 21 s (bands at 10 k-points) to 26 s (bands at 20 k-points) on 4 vCPUs (Intel Xeon), summing to 71 s.", "r²SCAN+rVV10+SOC single point with band energies, 2 runs (10 atoms, 32 k-points): 22 s (bands at 11 k-points) and 32 s (with a search for the band edges over many further k-points) on 16 vCPUs (Intel Xeon).", "Together these used 37 vCPU-minutes."]}}